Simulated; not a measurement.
{"subject": "A step of wet etching: the Si–O bond of Si(CH₃)(OH)₂–OSi(OH)₃, attacked in water by OH⁻, with 3 further water molecules", "context": "The cluster is a free molecule that stands for one site of a low-k organosilicate, with no lattice to hold it. The etchant is met in TMAH, KOH and ammonia baths. Clusters and etchants are crossed systematically, so this needn't be a workable etch, and one step's rate isn't a film's etch rate.", "cluster_smiles": "C[Si:1](O)(O)[O:2][Si](O)(O)O", "etchant_smiles": "[OH-:3]", "numbered_atoms": "1 is the centre, 2 leaves it, and 3 or an atom like it attacks. Protons on N, O, S and halogens are free to move, so the names are of the starting forms.", "total_charge": -1, "method": {"search": "A learned potential (OrbMol-v2), with a correction for the solvent that we fitted to DFT, searched at random for the complexes, intermediates and saddles, with protons passing directly or by way of the other molecules. It kept only paths on which the named etchant breaks the named bond, though a water may bind the centre too, and which leave the cluster's other bonds whole. So an attack by another of the molecules, on another bond or on a capping group may be faster. Most of that search ran on a quicker network that we taught to copy the potential, which then refined the lowest. All structures are closed shells, so no path by way of radicals, or of the solid's own electrons and holes, was searched.", "structures_and_vibrations": "B3LYP-D4 in PySCF, in a C-PCM continuum of water with SMD's radii (but at least 2 Å for metals), then converged the lowest candidates, followed each saddle downhill to both its ends by relaxations in short steps, and gave the vibrations, by differences of its forces. Its basis is def2-SVP on H to F, and def2-TZVP on heavier atoms without the main groups' f functions, with diffuse functions on N, chalcogens and halogens. Every structure, vibration and energy here is from DFT or beyond. ", "energies": "Final energies are single points by PySCF, in the def2-TZVPD basis with density fitting, in SMD's continuum of water at 25 °C, with SMD18's radii for Br and I and at least 2 Å for each metal. Elements past Kr have def2's scalar-relativistic core potentials, and there is no other relativity, no spin–orbit coupling and no counterpoise correction. The second continuum is C-PCM, with 1.2 times the van der Waals radii (1.32 Å for H, and at least 2.4 Å for metals) and no surface tensions. The values in a vacuum are on the same structures. There most ions with two or more negative charges don't bind their last electrons, which only the basis holds in. CCSD(T) is a composite estimate of its basis limit in a vacuum, with ωB97M-V's solvation energy added: Hartree–Fock in quadruple zeta, MP2's correlation extrapolated from triple and quadruple zeta (both by PySCF), and Psi4's DLPNO-CCSD(T) less its local MP2 in triple zeta, with its normal cut-offs, but for a tight one on pairs and looser ones on triples. The bases are jun-cc-pV(n+d)Z for H, B to F and Al to Cl, cc-pwCVnZ for the d block, and aug-cc-pwCVnZ less its highest diffuse shell for the heavier p block, with core potentials from Cu on. The d block's outer cores and the heavier p block's d shells are correlated, and other cores are frozen. On 14 small reactions of ours, the local approximation was 0.014 eV (0.6% of their mean size) from canonical CCSD(T) on average, and at most 0.04 eV (3%), and bound every complex a little too weakly.", "charges_and_bond_orders": "Charges, Wiberg's bond orders (both in intrinsic atomic orbitals) and frontier levels are ωB97M-V's in SMD. Atoms are numbered by their lines in that point's own structure, and angles are in degrees.", "free_energies": "A free energy adds to each method's energy the zero-point and thermal terms of a rigid rotor and harmonic oscillator, with Grimme's free-rotor entropy for soft modes, at 1 mol/L. Each state is the lowest arrangement that was found for it, with no symmetry number or entropy of conformers, so values are for one bond. Changes of conformer and of hydrogen bonds, the moves of protons away from an intermediate's centre or within the reactants' and products' complexes, and a metal's uptake of water are all taken to be fast.", "barriers_and_rates": "The barrier is the largest rise in free energy along the path, from the separate reactants, their complex, or any intermediate that is reached before that rise's top. B3LYP-D4, with estimated thermal terms, judges which minima off the path are so reached. But where such a minimum seemed deep enough to raise the barrier, and its way in lay within about 30 kJ/mol of that top, ωB97M-V at 25 °C settles it for all methods. Every method's barrier is along the path that is lowest by ωB97M-V, which needn't be its own lowest. Rates are Eyring's, with no tunnelling or recrossing. The continuum is that of pure water at 25 °C at every temperature, which is a rough stand-in for a hot or concentrated bath, and its own entropy is counted in the energy. Bringing molecules together costs a gas's entropy here, so a barrier from the separate reactants probably grows too fast with temperature, by roughly 15 kJ/mol in 100 K, and these rates give no reliable activation energy."}, "known_errors": "These calculations missed their check against measurements, in every method. On 31 measured rates of molecules in water, ωB97M-V's barriers are 13 kJ/mol (17%) off on average, which is over a hundredfold in rate. It orders 49 of 53 clearly different pairs of molecules' rates rightly, but its differences are about as far off as the measured ones are large. Against 19 etch rates of Si, Ge and their compounds, each taken as one site's barrier, it's 27 kJ/mol (30%) off, and orders only 16 of 21 clear pairs rightly, so it doesn't predict selectivities. Its 22 activation energies are 30 kJ/mol (51%) too low on average. No molecule tested an oxidation, fluoride's attack on Si, or any bond of Si or Ge but Si–O, and nothing tested HfO₂, ZrO₂, a low-k film or any III–V compound but AlN. For Si–O bonds, ωB97M-V's barriers are 13 kJ/mol (19%) too high on average for four methylsiloxanes with H₃O⁺ and OH⁻, but 30 (30%) too low against six etch rates of silica. Water's own path also runs in such a bath, so a barrier above water's doesn't mean that this etchant slows the step. In our own tests, three new searches in place of the one, with an earlier and less thorough way of following them up, moved 102 barriers by 4 kJ/mol (6%) on average, 13 of them by over 10, and by at most 26. Converging and vibrating the structures again in a triple-zeta basis on every atom moved 21 smaller cases' barriers by 1.2 kJ/mol (1.4%) on average, and by at most 4. The forces leave out the grid's response. Adding it, on a finer grid, moved 34 structures' free energies by 0.3 kJ/mol on average (0.4% of a typical barrier), and by at most 3.", "separate_reactants": {"about": "The zero of every level is the cluster alone at 1 mol/L, and the etchant together with its waters at 1 mol/L, each in the continuum.", "cluster": {"centre": "Si2", "centre's_charge": 1.86, "centre's_neighbours": [{"atoms": "Si2–O5", "group": "O(Si), which leaves", "length_ang": 1.644, "bond_order": 0.7, "charge": -1.02, "hydrogen_bonds_accepted": 0}, {"atoms": "Si2–C1", "group": "CH₃", "length_ang": 1.836, "bond_order": 0.81, "charge": -0.94, "angle_from_the_leaving_atom": 112}, {"atoms": "Si2–O3", "group": "OH", "length_ang": 1.657, "bond_order": 0.72, "charge": -0.9, "hydrogen_bonds_accepted": 1, "angle_from_the_leaving_atom": 102}, {"atoms": "Si2–O4", "group": "OH", "length_ang": 1.644, "bond_order": 0.77, "charge": -0.91, "hydrogen_bonds_accepted": 0, "angle_from_the_leaving_atom": 110}], "highest_filled_eV": -11.26, "lowest_empty_eV": 0.559}, "etchant_with_its_waters": {"molecules": "OH⁻ + 3 H₂O", "highest_filled_eV": -9.85}}, "mechanism": "associative: the centre takes a new group, and the bond breaks afterwards", "lowest_path_found": [{"point": "the reactants' complex", "molecules": "Si₂CH₇O₆⁻ + 4 H₂O", "free_energy_at_25_C_kJ_per_mol": {"ωB97M-V": -21.0, "PBE0-D3(BJ)": -25.5, "r²SCAN-D4": -30.4, "LC-ωPBE-D3(BJ)": -15.1, "ωB97M-V in C-PCM": -25.9}, "energy_without_thermal_terms_by_ωB97M-V_kJ_per_mol": -111.1, "centre": "Si2", "centre's_charge": 1.83, "centre's_neighbours": [{"atoms": "Si2–O5", "group": "O(Si), which leaves", "length_ang": 1.637, "bond_order": 0.73, "charge": -1.03, "hydrogen_bonds_accepted": 0}, {"atoms": "Si2–C1", "group": "CH₃", "length_ang": 1.844, "bond_order": 0.8, "charge": -0.94, "angle_from_the_leaving_atom": 110}, {"atoms": "Si2–O3", "group": "OH", "length_ang": 1.657, "bond_order": 0.72, "charge": -0.92, "hydrogen_bonds_accepted": 1, "angle_from_the_leaving_atom": 108}, {"atoms": "Si2–O4", "group": "OH", "length_ang": 1.645, "bond_order": 0.77, "charge": -0.94, "hydrogen_bonds_accepted": 0, "angle_from_the_leaving_atom": 111}]}, {"point": "saddle 1", "what": "Between the two ends of its descents, Si2–O13 forms and H20 moves from O13 to O8.", "unstable_mode_per_cm": "748i", "that_mode_mostly_changes": ["O8–H20", "O13–H20"], "free_energy_at_25_C_kJ_per_mol": {"ωB97M-V": 37.9, "PBE0-D3(BJ)": 37.0, "r²SCAN-D4": 27.4, "LC-ωPBE-D3(BJ)": 43.1, "ωB97M-V in C-PCM": 35.5}, "energy_without_thermal_terms_by_ωB97M-V_kJ_per_mol": -49.9, "centre": "Si2", "centre's_charge": 1.77, "centre's_neighbours": [{"atoms": "Si2–O5", "group": "O(Si), which leaves", "length_ang": 1.673, "bond_order": 0.69, "charge": -1.03, "hydrogen_bonds_accepted": 0}, {"atoms": "Si2–C1", "group": "CH₃", "length_ang": 1.873, "bond_order": 0.79, "charge": -0.91, "angle_from_the_leaving_atom": 117}, {"atoms": "Si2–O3", "group": "OH", "length_ang": 1.765, "bond_order": 0.57, "charge": -0.9, "hydrogen_bonds_accepted": 1, "angle_from_the_leaving_atom": 95}, {"atoms": "Si2–O4", "group": "OH", "length_ang": 1.694, "bond_order": 0.68, "charge": -0.88, "hydrogen_bonds_accepted": 1, "angle_from_the_leaving_atom": 118}, {"atoms": "Si2–O13", "group": "OH₂", "length_ang": 2.005, "bond_order": 0.36, "charge": -0.8, "hydrogen_bonds_accepted": 0, "angle_from_the_leaving_atom": 89}], "other_changing_bonds": [{"atoms": "O8–H20", "length_ang": 1.24, "bond_order": 0.39}, {"atoms": "O13–H20", "length_ang": 1.188, "bond_order": 0.45}]}, {"point": "intermediate 1", "what": "an adduct", "molecules": "Si₂CH₉O₇⁻ + 3 H₂O", "free_energy_at_25_C_kJ_per_mol": {"ωB97M-V": 17.8, "PBE0-D3(BJ)": 23.3, "r²SCAN-D4": 17.5, "LC-ωPBE-D3(BJ)": 25.1, "ωB97M-V in C-PCM": 13.6}, "energy_without_thermal_terms_by_ωB97M-V_kJ_per_mol": -70.3, "centre": "Si2", "centre's_charge": 1.78, "centre's_neighbours": [{"atoms": "Si2–O5", "group": "O(Si), which leaves", "length_ang": 1.811, "bond_order": 0.48, "charge": -1.02, "hydrogen_bonds_accepted": 1}, {"atoms": "Si2–C1", "group": "CH₃", "length_ang": 1.884, "bond_order": 0.75, "charge": -0.93, "angle_from_the_leaving_atom": 91}, {"atoms": "Si2–O3", "group": "OH", "length_ang": 1.712, "bond_order": 0.66, "charge": -0.89, "hydrogen_bonds_accepted": 1, "angle_from_the_leaving_atom": 89}, {"atoms": "Si2–O4", "group": "OH", "length_ang": 1.798, "bond_order": 0.56, "charge": -0.98, "hydrogen_bonds_accepted": 0, "angle_from_the_leaving_atom": 173}, {"atoms": "Si2–O10", "group": "OH", "length_ang": 1.711, "bond_order": 0.65, "charge": -0.87, "hydrogen_bonds_accepted": 1, "angle_from_the_leaving_atom": 86}], "imaginary_modes_counted_as_real_per_cm": ["23i", "16i"]}, {"point": "saddle 2", "what": "Between the two ends of its descents, Si2–O5 breaks.", "unstable_mode_per_cm": "135i", "that_mode_mostly_changes": ["Si2–O5"], "free_energy_at_25_C_kJ_per_mol": {"ωB97M-V": 32.6, "PBE0-D3(BJ)": 40.0, "r²SCAN-D4": 32.5, "LC-ωPBE-D3(BJ)": 41.8, "ωB97M-V in C-PCM": 33.5}, "energy_without_thermal_terms_by_ωB97M-V_kJ_per_mol": -51.9, "centre": "Si2", "centre's_charge": 1.79, "centre's_neighbours": [{"atoms": "Si2–O5", "group": "O(Si), which leaves", "length_ang": 2.255, "bond_order": 0.23, "charge": -1.03, "hydrogen_bonds_accepted": 2}, {"atoms": "Si2–C1", "group": "CH₃", "length_ang": 1.863, "bond_order": 0.78, "charge": -0.91, "angle_from_the_leaving_atom": 84}, {"atoms": "Si2–O3", "group": "OH", "length_ang": 1.69, "bond_order": 0.67, "charge": -0.88, "hydrogen_bonds_accepted": 1, "angle_from_the_leaving_atom": 82}, {"atoms": "Si2–O4", "group": "OH", "length_ang": 1.664, "bond_order": 0.74, "charge": -0.92, "hydrogen_bonds_accepted": 0, "angle_from_the_leaving_atom": 83}, {"atoms": "Si2–O10", "group": "OH", "length_ang": 1.715, "bond_order": 0.65, "charge": -0.95, "hydrogen_bonds_accepted": 0, "angle_from_the_leaving_atom": 179}]}, {"point": "the products' complex", "molecules": "SiCH₆O₃ + SiH₃O₄⁻ + 3 H₂O", "free_energy_at_25_C_kJ_per_mol": {"ωB97M-V": -8.3, "PBE0-D3(BJ)": -12.5, "r²SCAN-D4": -17.4, "LC-ωPBE-D3(BJ)": -2.5, "ωB97M-V in C-PCM": -12.0}, "energy_without_thermal_terms_by_ωB97M-V_kJ_per_mol": -95.9, "centre": "Si2", "centre's_charge": 1.81, "centre's_neighbours": [{"atoms": "Si2–O5", "group": "O(Si), which leaves", "length_ang": 3.501, "bond_order": 0, "charge": -1.09, "hydrogen_bonds_accepted": 2}, {"atoms": "Si2–C1", "group": "CH₃", "length_ang": 1.841, "bond_order": 0.82, "charge": -0.93}, {"atoms": "Si2–O3", "group": "OH", "length_ang": 1.663, "bond_order": 0.71, "charge": -0.91, "hydrogen_bonds_accepted": 1}, {"atoms": "Si2–O4", "group": "OH", "length_ang": 1.646, "bond_order": 0.77, "charge": -0.94, "hydrogen_bonds_accepted": 0}, {"atoms": "Si2–O10", "group": "OH", "length_ang": 1.649, "bond_order": 0.76, "charge": -0.93, "hydrogen_bonds_accepted": 1}]}], "barrier": {"at_25_C_kJ_per_mol": {"ωB97M-V": 58.9, "PBE0-D3(BJ)": 65.5, "r²SCAN-D4": 62.9, "LC-ωPBE-D3(BJ)": 58.3, "ωB97M-V in C-PCM": 61.3}, "range_over_the_methods_kJ_per_mol": 7.2, "that_range_as_percent_of_ωB97M-V's_barrier": 12, "by_ωB97M-V_it_runs": "from the reactants' complex to saddle 1", "its_parts_by_ωB97M-V_kJ_per_mol": {"energy_in_a_vacuum": 73.9, "the_continuum": -12.6, "zero_point_energy": -5.2, "thermal_enthalpy": -2.5, "minus_T_times_entropy": 5.4}, "the_same_rise_by_the_structures'_B3LYP-D4_kJ_per_mol": 79.9}, "rates": [{"celsius": 25, "barrier_by_ωB97M-V_kJ_per_mol": 58.9, "log10_of_the_rate_per_second_with_1_mol_per_L_of_etchant": {"ωB97M-V": 2.5, "PBE0-D3(BJ)": 1.3, "r²SCAN-D4": 1.8, "LC-ωPBE-D3(BJ)": 2.6, "ωB97M-V in C-PCM": 2.0}, "log10_of_the_dilute_rate_constant_from_the_separate_reactants_by_ωB97M-V_L_per_mol_s": 6.2}, {"celsius": 80, "barrier_by_ωB97M-V_kJ_per_mol": 59.8, "log10_of_the_rate_per_second_with_1_mol_per_L_of_etchant": {"ωB97M-V": 4.0, "PBE0-D3(BJ)": 3.3, "r²SCAN-D4": 3.7, "LC-ωPBE-D3(BJ)": 4.1, "ωB97M-V in C-PCM": 3.7}}], "net_reaction": {"about": "That bond's reaction with the neutral reagent, between separate molecules in the continuum with no explicit water, each at 1 mol/L but for water, which is pure. Against eight measured equilibria, ωB97M-V's net reactions are 28 kJ/mol (109%) too favourable for the four in which HF replaces a borate's OH, and 6 (47%) off on average for the rest.", "smiles": "C[Si](O)(O)O[Si](O)(O)O + O >> C[Si](O)(O)O + O[Si](O)(O)O", "free_energy_at_25_C_kJ_per_mol": {"ωB97M-V": 4.4, "PBE0-D3(BJ)": 4.9, "r²SCAN-D4": 3.5, "LC-ωPBE-D3(BJ)": 5.9, "CCSD(T)": 5.7, "ωB97M-V in C-PCM": 6.7}, "energy_without_thermal_terms_by_ωB97M-V_kJ_per_mol": 22.9}, "starts_in_the_search": 10155, "series": ["Si–OSi(OH)₃, with OH or CH₃ on the centre, in which what changes is the number of CH₃ groups on the centre", "Si(CH₃)(OH)₂–OSi(OH)₃ with each etchant"], "structures_ang": {"the separate cluster": ["C 2.202 -0.424 -1.219", "Si 0.747 -0.861 -0.187", "O -0.533 -1.465 -1.049", "O 1.252 -1.930 0.954", "O 0.080 0.462 0.525", "Si -1.331 1.271 0.646", "O -1.255 2.757 -0.022", "O -1.730 1.491 2.215", "O -2.477 0.441 -0.173", "H 3.002 0.012 -0.599", "H 1.919 0.311 -1.988", "H 2.605 -1.317 -1.722", "H -0.440 -2.293 -1.544", "H 0.608 -2.295 1.581", "H -0.762 3.458 0.430", "H -1.741 0.724 2.807", "H -2.147 -0.343 -0.656"], "the reactants' complex": ["C -0.480 2.901 -1.922", "Si 0.212 1.432 -1.048", "O 0.371 1.687 0.582", "O 1.718 1.137 -1.641", "O -0.761 0.135 -1.273", "Si -1.208 -1.358 -0.716", "O 0.045 -2.390 -1.040", "O -1.677 -1.331 0.798", "O -2.460 -1.876 -1.673", "O 2.512 -1.251 -0.542", "O 0.046 -2.062 2.624", "O 1.966 -0.255 1.882", "O -1.818 0.997 1.944", "H -1.470 3.159 -1.513", "H -0.594 2.700 -3.000", "H 0.179 3.775 -1.802", "H -0.455 1.540 1.124", "H 2.142 0.298 -1.338", "H 0.957 -2.057 -0.871", "H -1.840 0.085 1.496", "H -2.279 -1.956 -2.621", "H 3.360 -1.710 -0.633", "H -0.369 -1.872 3.478", "H -0.645 -1.809 1.929", "H 1.285 -0.891 2.219", "H 1.443 0.484 1.499", "H -2.623 1.450 1.650", "H 2.440 -0.963 0.411"], "saddle 1": ["C -1.064 2.799 -0.930", "Si -0.182 1.262 -0.323", "O 1.151 1.313 -1.479", "O 0.934 1.254 0.950", "O -0.772 -0.212 -0.851", "Si -1.477 -1.551 -0.208", "O -0.531 -2.867 -0.444", "O -1.785 -1.209 1.341", "O -2.817 -1.950 -1.091", "O 1.932 -2.489 0.603", "O 2.927 -0.697 -1.239", "O 0.701 -0.984 2.621", "O -1.471 1.181 1.211", "H -2.155 2.762 -0.787", "H -0.863 2.979 -1.997", "H -0.689 3.676 -0.374", "H 0.868 1.371 -2.402", "H 1.849 1.261 0.634", "H 0.395 -2.798 -0.086", "H -1.692 0.027 1.388", "H -3.573 -1.348 -1.036", "H 2.323 -1.821 -0.011", "H 2.285 0.057 -1.353", "H 3.765 -0.280 -0.990", "H -0.212 -1.213 2.326", "H 0.857 -0.128 2.162", "H -2.324 1.577 0.982", "H 1.619 -1.972 1.382"], "intermediate 1": ["C 2.011 -1.647 0.484", "Si 1.711 -0.103 -0.553", "O 2.322 1.388 0.023", "O 3.142 -0.325 -1.618", "O 0.169 0.229 0.336", "Si -0.612 1.437 1.068", "O -1.895 1.915 0.153", "O -1.209 1.024 2.542", "O 0.420 2.690 1.346", "O 0.759 -0.145 -1.974", "O -1.615 1.012 -2.389", "O -3.010 -1.028 2.263", "O -1.651 -1.765 -0.008", "H 3.020 -2.071 0.371", "H 1.289 -2.428 0.189", "H 1.833 -1.440 1.551", "H 3.170 1.620 -0.380", "H 3.925 -0.632 -1.142", "H -1.855 1.634 -0.798", "H -1.910 0.326 2.529", "H 1.285 2.475 0.916", "H 1.296 -0.317 -2.761", "H -0.742 0.548 -2.258", "H -2.254 0.305 -2.564", "H -2.630 -1.363 1.412", "H -3.899 -0.714 2.036", "H -0.945 -1.068 0.054", "H -2.128 -1.559 -0.826"], "saddle 2": ["C 1.780 -1.169 0.671", "Si 1.752 -0.262 -0.956", "O 2.071 1.397 -0.943", "O 0.862 -0.801 -2.255", "O -0.262 0.457 -0.241", "Si -0.540 1.506 0.941", "O -2.016 2.251 0.768", "O -0.592 0.866 2.453", "O 0.644 2.657 0.971", "O 3.271 -0.802 -1.541", "O -1.636 0.744 -2.482", "O -2.135 -1.382 2.640", "O -1.751 -1.755 -0.027", "H 0.911 -1.836 0.766", "H 1.738 -0.462 1.513", "H 2.696 -1.771 0.770", "H 2.991 1.598 -1.170", "H -0.039 -0.449 -2.358", "H -2.206 2.641 -0.098", "H -1.173 0.075 2.583", "H 1.336 2.412 0.311", "H 3.445 -0.597 -2.471", "H -1.214 0.730 -1.576", "H -2.448 0.227 -2.385", "H -3.072 -1.189 2.792", "H -2.071 -1.617 1.678", "H -1.158 -0.955 -0.133", "H -1.184 -2.516 -0.220"], "the products' complex": ["C 2.695 -1.587 1.162", "Si 1.028 -0.807 1.135", "O 1.224 0.781 0.683", "O 0.350 -0.884 2.633", "O -2.219 -0.357 -0.093", "Si -2.141 0.994 -0.920", "O -1.629 0.845 -2.476", "O -3.571 1.804 -1.127", "O -1.084 2.003 -0.090", "O 0.059 -1.560 0.032", "O 2.517 1.151 -1.733", "O -2.295 -0.319 2.526", "O 0.625 -0.706 -2.607", "H 3.351 -1.085 1.891", "H 2.626 -2.651 1.438", "H 3.169 -1.518 0.170", "H 0.404 1.288 0.453", "H -0.627 -0.700 2.691", "H -0.813 0.294 -2.600", "H -4.081 1.999 -0.327", "H -0.920 2.879 -0.472", "H -0.880 -1.159 -0.041", "H 3.427 0.823 -1.680", "H 2.157 1.058 -0.819", "H -2.349 -0.325 1.517", "H -2.869 -1.043 2.818", "H 1.354 -0.068 -2.424", "H 0.493 -1.153 -1.742"]}, "run_times": ["search by a learned potential (OrbMol-v2) plus a model of solvation (28 atoms): 862 s on 32 vCPUs (AMD EPYC).", "convergence of saddles, with the descents to their ends, by B3LYP-D4 in C-PCM water, in PySCF, 2 runs (28 atoms): 674 to 829 s each on 8 vCPUs (AMD EPYC, Intel Xeon).", "relaxation of the lowest candidates by B3LYP-D4 in C-PCM water, in PySCF, 4 runs (17 to 28 atoms): 182 to 470 s each on 8 vCPUs (AMD EPYC, Intel Xeon).", "vibrations by B3LYP-D4 in C-PCM water, in PySCF, 5 runs (28 atoms): 463 to 707 s each on 32 vCPUs (AMD EPYC, Intel Xeon).", "search by a learned potential (OrbMol-v2) plus a model of solvation, 3 runs (11 to 17 atoms): 84 to 298 s each on 16 vCPUs (AMD EPYC, Intel Xeon).", "vibrations by B3LYP-D4 in C-PCM water, in PySCF (17 atoms): 207 s on 16 vCPUs (AMD EPYC).", "relaxation of the lowest candidates by B3LYP-D4 in C-PCM water, in PySCF, 4 runs (3 to 11 atoms): 17 to 108 s each on 4 vCPUs (AMD EPYC).", "vibrations by B3LYP-D4 in C-PCM water, in PySCF, 4 runs (3 to 11 atoms): 7 to 157 s each on 4 vCPUs (AMD EPYC).", "search by a learned potential (OrbMol-v2) plus a model of solvation, 2 runs (3 to 9 atoms): 10 to 208 s each on 4 vCPUs (AMD EPYC).", "def2-TZVPD single points in PySCF, in four functionals in SMD water, and in ωB97M-V also in C-PCM and a vacuum, 5 runs (28 atoms): 528 to 648 s each on 8 vCPUs (AMD EPYC, Intel Xeon).", "def2-TZVPD single points in PySCF, in four functionals in SMD water, and in ωB97M-V also in C-PCM and a vacuum, 5 runs (3 to 17 atoms): 18 to 350 s each on 4 vCPUs (AMD EPYC, Intel Xeon)."]}